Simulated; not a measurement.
{"formula": "K2AuP", "space_group": "Cmcm", "property": "Seebeck coefficient against doping and temperature", "of": {"carriers": "holes"}, "method": {"name": "Boltzmann equation at a constant relaxation time, on HSE06's bands with spin–orbit coupling, as our own script fitted them to its levels and r²SCAN's", "program": "The DFT code and BoltzTraP2 26.3.1", "known_error": "In our only tests with gaps over 1 eV in r²SCAN, on three oxides and TiCoSb, whose gaps reach 2.2 eV, it fell short of all 14 measured coefficients, typically by a third."}, "notes": ["BoltzTraP2 interpolated the bands from 313 k-points that symmetry leaves distinct, and misses further points near the edges by about 1 meV.", "Each mass is that of one parabolic band with as many holes and the same conductivity or Seebeck coefficient.", "The values without an axis are for grains of all orientations side by side.", "While one sign of carrier conducts, the coefficient depends on how the relaxation time changes with energy, and not on its length. The second set of values has scattering in proportion to the density of states, which in doped crystals missed measurements by more, nearly always falling short, and sometimes had the wrong sign.", "Doping only moves the Fermi level in the static crystal's bands, which is crude at 10²¹ per cm³. Phonon drag and polarons are left out, and whether the crystal can be so doped or so heated isn't calculated.", "The remaining notes are on the crystal's structure and ground state.", "The gap in r²SCAN+rVV10 is typically 20 to 30% too narrow, by our tests."], "caution": "Some of these results are doubtful; see the notes after them.", "structure": {"cell": {"a": 9.68, "b": 7.396, "c": 6.086}, "sites": [["K", "8g", 0.1716, 0.3541, 0.25], ["Au", "4a", 0, 0, 0], ["P", "4c", 0, 0.7485, 0.25]], "relaxed_in": "r²SCAN+rVV10", "starting_structure": "a measured one from the Crystallography Open Database"}, "values": {"net_doping_per_cm3": [1e+18, 1e+19, 1e+20, 1e+21], "seebeck_coefficient_microvolt_per_K": {"300 K": [651, 454, 262, 99], "600 K": [738, 540, 343, 154], "900 K": [770, 581, 383, 189]}, "seebeck_coefficient_with_scattering_by_density_of_states_microvolt_per_K": {"300 K": [570, 373, 189, 73], "600 K": [695, 497, 304, 143], "900 K": [593, 570, 376, 200]}, "seebeck_coefficient_by_axis_microvolt_per_K": {"a": {"300 K": [584, 386, 190, 17], "600 K": [668, 470, 274, 102], "900 K": [714, 537, 341, 167]}, "b": {"300 K": [655, 457, 264, 86], "600 K": [713, 514, 316, 113], "900 K": [730, 535, 336, 130]}, "c": {"300 K": [670, 472, 282, 120], "600 K": [769, 571, 374, 185], "900 K": [798, 612, 414, 218]}}, "conductivity_over_relaxation_time_1e18_per_ohm_m_s": {"300 K": [0.012, 0.12, 1.2, 9.5], "600 K": [0.0095, 0.095, 0.93, 8.3], "900 K": [0.0082, 0.082, 0.81, 7.5]}, "conductivity_over_relaxation_time_by_axis_1e18_per_ohm_m_s": {"a": {"300 K": [0.0052, 0.051, 0.45, 1.5], "600 K": [0.0022, 0.022, 0.21, 1.2], "900 K": [0.0015, 0.015, 0.14, 1.1]}, "b": {"300 K": [0.016, 0.16, 1.6, 13], "600 K": [0.012, 0.12, 1.1, 9.3], "900 K": [0.0085, 0.085, 0.83, 6.9]}, "c": {"300 K": [0.015, 0.15, 1.5, 14], "600 K": [0.015, 0.15, 1.5, 14], "900 K": [0.015, 0.15, 1.5, 15]}}, "undoped_seebeck_coefficient_microvolt_per_K": {"900 K": -681}, "undoped_seebeck_coefficient_with_scattering_by_density_of_states_microvolt_per_K": {"900 K": -785}, "undoped_seebeck_coefficient_by_axis_microvolt_per_K": {"a": {"900 K": -757}, "b": {"900 K": -393}, "c": {"900 K": -721}}, "undoped_conductivity_over_relaxation_time_1e18_per_ohm_m_s": {"900 K": 0.002}, "undoped_conductivity_over_relaxation_time_by_axis_1e18_per_ohm_m_s": {"a": {"900 K": 0.00076}, "b": {"900 K": 0.00081}, "c": {"900 K": 0.0044}}, "undoped_carriers_of_each_sign_per_cm3": {"900 K": 2.3e+16}, "fermi_level_below_the_valence_band_top_eV": {"300 K": [-0.13, -0.07, 0.0, 0.09], "600 K": [-0.32, -0.2, -0.08, 0.06], "900 K": [-0.53, -0.35, -0.17, 0.03]}, "conductivity_mass_in_electron_masses": {"300 K": [2.3, 2.3, 2.4, 3.0], "600 K": [3.0, 3.0, 3.0, 3.4], "900 K": [3.4, 3.4, 3.5, 3.7]}, "seebeck_mass_in_electron_masses": {"300 K": [3.4, 3.4, 3.5, 3.6], "600 K": [3.3, 3.3, 3.3, 3.2], "900 K": [3.0, 3.0, 3.0, 2.9]}, "highest_power_factor_over_relaxation_time_1e10_W_per_m_K2_s": {"300 K": 11, "600 K": 20, "900 K": 27}, "doping_at_that_power_factor_per_cm3": {"300 K": 4e+20, "600 K": 8e+20, "900 K": 1e+21}, "seebeck_coefficient_at_that_power_factor_microvolt_per_K": {"300 K": 152, "600 K": 175, "900 K": 189}, "gap_of_these_bands_eV": 1.41}, "ground_state": {"method": "r²SCAN+rVV10", "program": "dft", "energy_above_hull_meV_per_atom": 0, "magnetic_order": "none"}, "notes_on_the_results": {"notes": ["The bands are r²SCAN's, corrected by a fit to HSE06's own levels at 40 k-points. Near the edges the fit misses a point that is left out of it by about 2 meV, on average.", "The bands have a gap of 1.41 eV, against a gap of 1.04 eV in r²SCAN with spin–orbit coupling.", "Within 0.3 eV of their top, the valence bands have maxima at the zone-boundary point k = (1, 0, 0) (one valley) and at Γ (one valley, 0.01 eV lower). Here k is in the reciprocal axes of the conventional cell. Valleys with a barrier of under 15 meV between them count as one.", "At 900 K and light doping, the undoped crystal's own electrons and holes shrink the second set's values, which then hang on the gap.", "The undoped values hang on the gap, and the coefficient above all on the assumption that electrons and holes have the same relaxation time. At 900 K they hold only for a perfect crystal, since a real one's defects can outnumber so few carriers. At 900 K the coefficient can be tens of μV/K off, since the sums count no state over 18 kT from the Fermi level. At 300 and 600 K the gap is too wide for the sums to give them.", "The highest power factor is sought among the dopings of 10¹⁷ to 10²¹ per cm³ that give the coefficient the carriers' own sign, and leave the Fermi level within 0.5 eV of the gap. At 900 K it is still rising at one of those limits."]}, "run_times": {"this_property": ["r²SCAN single point, 2 runs (8 atoms): 8 s (48 k-points) and 9 s (180 k-points) on 4 vCPUs (AMD EPYC).", "r²SCAN single point with band energies, 2 runs (8 atoms, 48 k-points): 8 s (bands at 8 k-points) and 9 s (bands at 70 k-points) on 4 vCPUs (AMD EPYC).", "r²SCAN+SOC single point with band energies, 4 runs (8 atoms, 48 k-points): from 15 s (bands at 39 k-points) to 29 s (bands at 157 k-points) on 16 vCPUs (AMD EPYC), summing to 78 s.", "r²SCAN+SOC single point with band energies (8 atoms, 48 k-points, bands at 8 k-points): 19 s on 4 vCPUs (AMD EPYC).", "Gaussian-process model of a hybrid's correction to the bands, 3 runs: 1 to 2 s each on 4 vCPUs, summing to 4 s.", "HSE06+SOC single point with band energies, 2 runs (8 atoms, 3×3×3 k-mesh, light settings): 49 s (bands at 14 k-points) and 65 s (bands at 18 k-points) on 16 vCPUs (AMD EPYC).", "BoltzTraP2, band interpolation and Boltzmann transport (8 atoms, 7 bands, 313 irreducible k-points): 11 s on 4 vCPUs (AMD EPYC).", "BoltzTraP2, band interpolation and search for valleys (8 atoms, 7 bands, 313 irreducible k-points): 8 s on 4 vCPUs (AMD EPYC).", "Together these used 56 vCPU-minutes."]}}